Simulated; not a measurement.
{"formula": "Y8BSe3S4", "space_group": "R-3m", "property": "plasma frequency and Fermi velocity", "method": {"name": "r²SCAN", "program": "The DFT code and BoltzTraP2 26.3.1", "known_error": "In our tests on 28 metals, its plasma frequencies missed the measured ones by 13% in the median and were mostly too high, most of all in the magnets Fe and FeSn, at 1.7 and 2.6 times the measured."}, "notes": ["BoltzTraP2 interpolated the bands from 3281 irreducible k-points. The sums over the Fermi surface are at 300 K, without spin–orbit coupling. The plasma frequency is Drude's, unscreened. All electrons are taken to have one mean free path λ, which isn't calculated. Correlations that make electrons heavier are left out."], "values": {"plasma_frequency_eV": 3.01, "rms_fermi_velocity_1e5_m_per_s": 5.33, "resistivity_times_mean_free_path_1e-16_ohm_m2": 30.9, "lowest_plasma_frequency_eV": 2.91, "highest_plasma_frequency_eV": 3.21, "resistivity_times_mean_free_path_along_best_axis_1e-16_ohm_m2": 27.8, "resistivity_times_mean_free_path_along_worst_axis_1e-16_ohm_m2": 32.7}, "structure": {"cell": {"a": 7.976, "c": 19.314}, "sites": [["Y", "6c", 0, 0, 0.2436], ["Y", "18h", 0.152, 0.848, 0.0805], ["B", "3a", 0, 0, 0], ["Se", "9e", 0.5, 0, 0], ["S", "3b", 0, 0, 0.5], ["S", "9d", 0.5, 0, 0.5]], "relaxed_in": "r²SCAN", "starting_structure": "a calculated one from the Alexandria database"}, "ground_state": {"method": "r²SCAN", "program": "dft", "energy_above_hull_meV_per_atom": 22, "magnetic_order": "none"}, "notes_on_the_results": {"notes": ["The plasma frequency is 2.91 eV in the ab plane and 3.21 along c, with a root mean square of 3.01. On their own k-mesh, these sums have 0.27 states per eV and atom at the Fermi level.", "The resistivity times λ is 32.7 × 10⁻¹⁶ Ω m² in the ab plane and 27.8 along c, with a harmonic mean of 30.9."]}, "run_times": {"this_property": ["r²SCAN single point with band energies, 12 runs (16 atoms, 5×5×5 k-mesh): from 10 s (bands at 32 k-points) to 89 s (bands at 1,641 k-points) on 16 vCPUs (AMD EPYC), summing to 7.5 min.", "BoltzTraP2, band interpolation and Boltzmann transport, 5 runs (16 atoms, 6 bands): from 5 s (32 irreducible k-points) to 18 s (1,156 irreducible k-points) on 4 vCPUs (AMD EPYC), summing to 42 s.", "BoltzTraP2, band interpolation and Boltzmann transport (16 atoms, 6 bands, 3,281 irreducible k-points): 63 s on 32 vCPUs (AMD EPYC).", "Together these used 2.6 vCPU-hours."]}}